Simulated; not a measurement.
{"formula": "Ni2TiIn", "space_group": "Fm-3m", "property": "phonon spectrum", "method": {"name": "harmonic phonons by finite displacements in r²SCAN", "program": "The DFT code for the forces and phonopy 4.13 for the interpolation, with our own scripts for the force constants and sums", "known_error": "In our tests on crystals that r²SCAN makes metals without moments, the entropy at 298 K was typically 2% from the measured one and at worst 13% too low (13 crystals), the highest optical frequency at Γ, without any longitudinal shift, typically 4% and at worst 14% (14), and the zone's boundary wasn't tested."}, "notes": ["The force constants are from frozen waves at 6 distinct wavevectors, on a superlattice that is at least 12 Å across.", "The electrons are smeared by 0.15 eV, which weakens any anomaly that comes from the Fermi surface.", "The sums over the modes are given whether or not the crystal survives to each temperature, and leave out anharmonicity, thermal expansion and the electrons' part.", "The k-points can move a metal's low modes far: in our tests a denser mesh raised one by half in one metal, and made a large imaginary one real in another.", "An instability that the Fermi surface causes between the calculated wavevectors could be missed, as could a weak one to a uniform strain.", "The Debye temperature is that of a Debye spectrum with the same mean frequency, and can lie far from the usual one, which rests on the sound waves.", "The dispersion's lines are in the reciprocal axes of the conventional cell, and run from Γ up to the wave that doubles the primitive cell. A point with * is interpolated, which is least sure for the lowest branches, and can make a real mode imaginary."], "caution": "The crystal's structure or ground state is in some doubt; see the notes after the results.", "values": {"has_imaginary_modes": false, "highest_frequency_cm-1": 247, "optical_frequencies_at_gamma_cm-1": [115, 115, 115, 206, 206, 206, 226, 226, 226], "frequencies_at_zone_boundary_cm-1": {"X": [54, 54, 133, 158, 160, 160, 165, 174, 174, 240, 240, 246], "L": [60, 60, 118, 118, 126, 153, 202, 207, 207, 215, 215, 238]}, "dispersion_cm-1": {"(ζ, 0, 0)": {"ζ = 0": [0, 0, 0, 115, 115, 115, 206, 206, 206, 226, 226, 226], "ζ = 1/4*": [38, 38, 64, 113, 113, 124, 202, 207, 207, 224, 226, 226], "ζ = 1/2": [60, 60, 113, 118, 118, 142, 184, 203, 203, 228, 231, 231], "ζ = 3/4*": [58, 58, 136, 140, 140, 154, 166, 189, 189, 237, 237, 240], "ζ = 1": [54, 54, 133, 158, 160, 160, 165, 174, 174, 240, 240, 246]}, "(ζ, ζ, 0)": {"ζ = 0": [0, 0, 0, 115, 115, 115, 206, 206, 206, 226, 226, 226], "ζ = 1/4*": [21, 52, 86, 122, 122, 123, 202, 205, 206, 220, 227, 228], "ζ = 1/2": [33, 85, 87, 133, 148, 161, 187, 194, 197, 223, 230, 238], "ζ = 3/4*": [47, 88, 117, 139, 151, 163, 164, 180, 200, 235, 238, 247], "ζ = 1": [54, 54, 133, 158, 160, 160, 165, 174, 174, 240, 240, 246]}, "(ζ, ζ, ζ)": {"ζ = 0": [0, 0, 0, 115, 115, 115, 206, 206, 206, 226, 226, 226], "ζ = 1/8*": [23, 23, 64, 116, 116, 117, 205, 207, 207, 224, 224, 227], "ζ = 1/4*": [43, 43, 97, 118, 118, 144, 197, 207, 207, 220, 220, 231], "ζ = 3/8*": [56, 56, 112, 118, 118, 167, 191, 207, 207, 216, 216, 236], "ζ = 1/2": [60, 60, 118, 118, 126, 153, 202, 207, 207, 215, 215, 238]}}, "density_of_states": {"bin_width_cm-1": 20, "percent_of_modes": [0, 1, 7, 7, 5, 6, 8, 12, 9, 10, 10, 18, 5]}, "mean_frequency_cm-1": 160, "mean_frequency_by_element_cm-1": {"Ni": 141, "Ti": 212, "In": 148}, "debye_temperature_of_the_mean_frequency_K": 308, "widest_gap_cm-1": 0, "zero_point_energy_meV_per_atom": 29.8, "vibrational_free_energy_meV_per_atom": {"50 K": 29, "100 K": 25, "200 K": 5, "298 K": -25, "600 K": -163, "1000 K": -404}, "vibrational_entropy_J_per_K_mol_atoms": {"50 K": 3.8, "100 K": 11.8, "200 K": 25.4, "298 K": 34.5, "600 K": 51.4, "1000 K": 64.1}, "isochoric_heat_capacity_J_per_K_mol_atoms": {"50 K": 7.2, "100 K": 16.1, "200 K": 22.1, "298 K": 23.6, "600 K": 24.6, "1000 K": 24.8}, "isochoric_specific_heat_at_298_K_J_per_g_K": 0.337, "mean_on_site_force_constant_N_per_m": {"Ni": 78, "Ti": 131, "In": 179}, "rms_displacement_along_one_axis_at_298_K_Å": {"Ni": 0.112, "Ti": 0.078, "In": 0.091}, "rms_displacement_along_one_axis_at_0_K_Å": {"Ni": 0.05, "Ti": 0.043, "In": 0.037}}, "structure": {"cell": {"a": 6.067}, "sites": [["Ni", "8c", 0.25, 0.25, 0.25], ["Ti", "4a", 0, 0, 0], ["In", "4b", 0.5, 0.5, 0.5]], "relaxed_in": "r²SCAN", "starting_structure": "a calculated one from the Materials Project"}, "ground_state": {"method": "r²SCAN", "program": "dft", "energy_above_hull_meV_per_atom": 22, "magnetic_order": "none"}, "notes_on_the_results": {"notes": ["The zone's boundary is listed only where a wave doubles the cell. The softest mode there has 57% of its kinetic energy on Ni and 43% on In, and moves the atoms mostly across the wavevector. Ni moves furthest.", "The spectrum has no gap wider than 6 cm⁻¹.", "The remaining notes are on the crystal's structure and ground state.", "Learned potentials relaxed some other structures of this formula and put them higher, and DFT didn't calculate them, so one may still be lower."]}, "run_times": {"this_property": ["r²SCAN single point (4 atoms, 3,456 k-points): 7 s on 4 vCPUs (AMD EPYC).", "r²SCAN single point, 11 runs: from 22 s (4 atoms, 3,456 k-points) to 2.4 min (16 atoms, 864 k-points) on 16 vCPUs (AMD EPYC), summing to 14 min.", "phonopy, phonon spectrum and thermal properties from given force constants (4 atoms): 3 s on 4 vCPUs (AMD EPYC).", "phonopy, phonon density of states from given force constants (4 atoms): 3 s on 4 vCPUs (AMD EPYC).", "phonopy, phonon dispersion from given force constants (4 atoms): 2 s on 4 vCPUs (AMD EPYC).", "Together these used 3.7 vCPU-hours."]}}